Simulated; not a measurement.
{"formula": "CsK3Na2Sb2", "space_group": "P3m1", "property": "spin–orbit splittings at the band edges", "method": {"name": "r²SCAN with spin–orbit coupling", "program": "dft", "known_error": "In our tests on 11 semiconductors with no atom heavier than tellurium, r²SCAN's split-off energies were typically 5% under the measured ones (in Carrier and Wei, arXiv:cond-mat/0403409), while its gaps are usually too narrow, and its spin splittings have had only one test against measurement (Sakano et al., arXiv:1205.3005)."}, "notes": ["The bands, and so the gap, were made self-consistent with spin–orbit coupling, with no atom moved.", "The remaining notes are on the crystal's structure and ground state.", "Without spin–orbit coupling, a narrow gap in r²SCAN+rVV10 of a compound of Sb, Te, Hg or Tl can be too wide as well as too narrow.", "With spin–orbit coupling a gap in r²SCAN+rVV10 is usually too narrow, so it needn't be nearer the real one than the gap without."], "values": {"r²SCAN_gap_without_the_coupling_eV": 0.85, "r²SCAN_gap_with_the_coupling_eV": 0.7, "valence_top_at": "Γ", "conduction_bottom_at": "Γ", "valence_spin_splitting_meV": 0, "valence_spin_splitting_coefficient_α_eV_Å": "under 0.05", "conduction_spin_splitting_meV": 0, "conduction_spin_splitting_coefficient_α_eV_Å": 0.06}, "structure": {"cell": {"a": 5.624, "c": 11.394}, "sites": [["Cs", "1a", 0, 0, 0], ["K", "1a", 0, 0, 0.3316], ["K", "1b", "1/3", "2/3", 0.4974], ["K", "1b", "1/3", "2/3", 0.8169], ["Na", "1c", "2/3", "1/3", 0.1867], ["Na", "1c", "2/3", "1/3", 0.6515], ["Sb", "1a", 0, 0, 0.6549], ["Sb", "1b", "1/3", "2/3", 0.1791]], "relaxed_in": "r²SCAN+rVV10", "starting_structure": "a calculated one from the Open Quantum Materials Database"}, "ground_state": {"method": "r²SCAN+rVV10", "program": "dft", "energy_above_hull_meV_per_atom": 25, "magnetic_order": "none"}, "notes_on_the_results": {"notes": ["Without the coupling, neither edge is a threefold level that lies clear of the other bands, so no split-off energy is given.", "Spins at the valence edge: the band's two branches lie within 1 meV of each other. Near Γ they have no splitting that is linear in k, or one with a coefficient under 0.05 eV Å.", "Spins at the conduction edge: the band's two branches lie within 1 meV of each other. Near Γ they part by 2αk, with a linear coefficient α of 0.06 eV Å across [0 0 1] and next to nothing along it. The spins circle round the point at right angles to k, in Rashba's pattern. Their component along any one axis makes up at most 50% of their squared length, with each direction of k weighted by its splitting squared. Rashba's pattern makes up 100% of the spins' squared length, with the same weights."]}, "run_times": {"this_property": ["r²SCAN single point, 2 runs (8 atoms): 9 s (36 k-points) and 30 s (196 k-points) on 4 vCPUs (Intel Xeon).", "r²SCAN single point with band energies, 2 runs (8 atoms, 108 k-points): 19 s (bands at 3 k-points) and 38 s (bands at 68 k-points) on 4 vCPUs (Intel Xeon).", "r²SCAN+SOC single point with band energies (8 atoms, 75 k-points, with a search for the band edges over many further k-points): 30 s on 16 vCPUs (Intel Xeon).", "Together these used 14 vCPU-minutes."]}}